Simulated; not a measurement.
{"formula": "Tl2PbBr4", "space_group": "Pbam", "property": "relaxed structure and formation energy", "method": {"name": "r²SCAN+rVV10", "program": "dft"}, "notes": ["A learned potential took the relaxation's first steps, and DFT finished it. No distortion of lower symmetry was looked for, except any that an order of spins or orbitals brings, so the crystal may be unstable against one.", "The values with spin–orbit coupling rest on a further run, with no atom moved. All the others leave it out. In our tests on four compounds of Pb, formation energies lay 0.12 eV per atom below measured enthalpies on average without the coupling, and 0.03 below with it.", "The hull is built from a list of measured and predicted phases of these elements, in the same method. Most of those were relaxed by a learned potential and then loosely by DFT, which in a few left the potential's cell as it was.", "Without spin–orbit coupling, which lowers free atoms of Tl, Pb, Bi and Po, the cohesive energy is too high.", "A label such as Br1 counts that element's sites, in the structure's order.", "The formation energy is relative to hcp Tl, fcc Pb and solid Br₂.", "Without spin–orbit coupling, the gap in r²SCAN+rVV10 of a halide of Tl or Pb is typically about 10% too narrow.", "With spin–orbit coupling a gap in r²SCAN+rVV10 is usually too narrow, so it needn't be nearer the real one than the gap without."], "values": {"formation_energy_eV_per_atom": -0.985, "energy_above_hull_meV_per_atom": 27, "cohesive_energy_eV_per_atom": 2.95, "band_gap_eV": 2.86, "gap_is_direct": false, "least_direct_gap_eV": 3.06, "density_g_per_cm3": 6.24, "volume_Å3_per_atom": 35.59, "magnetic_order": "none", "formation_energy_with_spin_orbit_eV_per_atom": -0.894, "band_gap_with_spin_orbit_eV": 2.46, "least_direct_gap_with_spin_orbit_eV": 2.55, "dimensions_of_bonding": 3, "is_polar": false, "nearest_neighbours_Å": {"Pb–Br": 2.99, "Tl–Br": 3.27}, "neighbours": {"Tl": "7 Br at 3.27 to 3.60 Å", "Pb": "6 Br (2 at 2.99 and 4 at 3.06 Å) [PbBr₆ octahedron, angles 84 to 96°]", "Br1": "2 Pb at 3.06 Å (96° apart) and 3 Tl (1 at 3.43, 1 at 3.48 and 1 at 3.60 Å)", "Br2": "1 Pb at 2.99 Å and 4 Tl at 3.27 Å"}, "lowest_mixture_of_other_formulas": [{"formula": "Tl3PbBr5", "space_group": "P2_12_12_1", "share_of_atoms": 0.771, "formation_energy_eV_per_atom": -1.0, "structure_is_from": "the Materials Project"}, {"formula": "TlPb2Br5", "space_group": "P2_1/c", "share_of_atoms": 0.229, "formation_energy_eV_per_atom": -1.051, "structure_is_from": "the Materials Project"}], "energy_above_that_mixture_meV_per_atom": 27}, "structure": {"cell": {"a": 8.361, "b": 13.059, "c": 4.563}, "sites": [["Tl", "4g", 0.089, 0.3193, 0], ["Pb", "2b", 0, 0, 0.5], ["Br", "4g", 0.2265, 0.0582, 0], ["Br", "4h", 0.1349, 0.7878, 0.5]], "relaxed_in": "r²SCAN+rVV10", "before_relaxation": {"source": "a guess, made by putting other elements into another crystal's structure, and relaxing or resizing it with learned potentials", "space_group": "Pbam", "cell": {"a": 8.384, "b": 13.544, "c": 4.613}, "sites": [["Tl", "4g", 0.0845, 0.3166, 0], ["Pb", "2b", 0, 0, 0.5], ["Br", "4g", 0.2255, 0.0559, 0], ["Br", "4h", 0.1312, 0.7936, 0.5]]}}, "notes_on_the_results": {"notes": ["Through its 7 Br, Tl shares faces with 2 Tl, edges with 3 Tl and 4 Pb, and corners with 6 Tl and 2 Pb. Through its 6 Br, Pb shares edges with 8 Tl and 2 Pb, and corners with 4 Tl.", "Another structure of this formula, one from Alexandria in space group C2/m, lies 6 meV per atom above the crystal.", "The relaxed crystal is itself among the listed phases, one built by analogy with a form of Rb₂PbBr₄.", "No moments survive from a start with parallel spins.", "The band gap is indirect, from Γ to the zone-boundary point k = (0.5, 0.5, 0). The least direct gap lies at Γ. Here k is in the reciprocal axes of the conventional cell."], "on_the_method": {"known_error": "On compounds with a large volume per atom in our tests, it missed measured formation enthalpies by 0.06 eV per atom and volumes by 1.7% on average. Its competing phases and elements may have used any of our builds. Put on one zero, their energies agreed within 0.13 meV per atom in nine of ten, but about one magnetic run in fifty ended in another state."}}, "run_times": {"relaxation_and_ground_state": ["The learned potential PET-MAD, first guess at the structure, which DFT may not use (14 atoms): 13 s on 4 vCPUs (AMD EPYC).", "r²SCAN+rVV10 single point, 2 runs (14 atoms): 10 s (16 k-points) and 28 s (24 k-points, spin-polarised) on 4 vCPUs (Intel Xeon).", "r²SCAN+rVV10 relaxation, 2 runs (14 atoms): 14 s (72 k-points, 2 steps) and 18 s (24 k-points, 6 steps) on 16 vCPUs (Intel Xeon).", "r²SCAN+rVV10 single point with band energies (14 atoms, 24 k-points, bands at 55 k-points): 9 s on 16 vCPUs (AMD EPYC).", "r²SCAN+rVV10 single point with band energies (14 atoms, 24 k-points, bands at 16 k-points): 26 s on 4 vCPUs (Intel Xeon).", "r²SCAN+rVV10+SOC single point with band energies, 2 runs (14 atoms, 16 k-points): 13 s (with a search for the band edges over many further k-points) and 28 s (bands at 9 k-points) on 16 vCPUs (Intel Xeon).", "Together these used 27 vCPU-minutes."]}}